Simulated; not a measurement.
{"formula": "KCrSe2", "space_group": "R3m", "property": "refractive index and optical absorption", "method": {"name": "r²SCAN by independent particles, moved to HSE06's gap, without excitons, local fields, phonons or spin–orbit coupling", "program": "dft", "known_error": "We have no test on magnets, and in our tests on 54 other crystals with direct gaps over 1.2 eV, it missed the refractive index measured below the gap by 3% on average."}, "notes": ["In a magnet one shift for all transitions is crude, and those within an ion's own shell, which colour many such crystals, are missing.", "HSE06 can open a false gap in a magnetic chalcogenide, pnictide or intermetallic compound of V, Cr, Fe, Co or Ni that is really a metal, or make a real gap far too wide: in one of our tests three times the measured one.", "The onsets share the error of HSE06's gap. In our tests on 44 magnetic insulators of 3d metals, HSE06 missed the measured gap, mostly an edge of absorption, by 0.7 eV on average, and was usually too wide.", "Coordinates of k are in the reciprocal axes of the conventional cell.", "The remaining notes are on the crystal's structure and ground state.", "r²SCAN can choose the wrong magnetic order, or give one to a crystal that really has none."], "caution": "The crystal's structure or ground state is in some doubt; see the notes after the results.", "structure": {"cell": {"a": 3.821, "c": 22.399}, "sites": [["K", "3a", 0, 0, 0], ["Cr", "3a", 0, 0, 0.1682], ["Se", "3a", 0, 0, 0.5613], ["Se", "3a", 0, 0, 0.7746]], "relaxed_in": "r²SCAN", "starting_structure": "a calculated one, made by putting other elements into a structure from the Materials Project or the Crystallography Open Database and relaxing it with the learned potential PET-OMat"}, "values": {"refractive_index_at_long_wavelengths": 2.65, "electronic_permittivity": 7.03, "refractive_index_at_589_nm": 3.28, "refractive_index_at_589_nm_by_polarisation": {"across c": 3.49, "along c": 2.81}, "birefringence_at_long_wavelengths": 0.295, "birefringence_at_589_nm": 0.684, "abbe_number": null, "onset_of_direct_absorption_at_1_per_μm_eV": 2.13, "onset_above_band_gap_eV": 0.53, "onset_of_direct_absorption_at_10_per_μm_eV": 2.36, "direct_absorption_at_589_nm_per_μm": 0, "efficiency_of_an_ideal_solar_cell_0.5_μm_thick_by_direct_absorption_percent": 13.9}, "ground_state": {"method": "r²SCAN", "program": "dft", "energy_above_hull_meV_per_atom": 7, "magnetic_order": "ferromagnetic", "kind_of_order_is_decided_in_this_method": false}, "notes_on_the_results": {"notes": ["Every transition is moved up by 0.58 eV, which makes the least direct gap 2.12 eV, as in HSE06. The band gap in HSE06 is 1.60 eV, and without phonons nothing is absorbed between the two.", "The transition across r²SCAN's least direct gap, at a point near k = (0, 0.21, 0.92), is weak: its Kane energy 2|p|²/m is 0.85 eV, as a mean over polarisations (1.3 across c and 0.00 along c). The first transition at that point whose mean Kane energy is 1 eV or more lies 0.51 eV higher.", "Some polarisation reaches 1 per μm at 2.12 eV, and at 2.22 eV all of them do, a spread of 0.10 eV. By axis, it is first reached at 2.12 eV across c and 2.22 eV along c.", "Up to 9 eV, the mean ε₂, smoothed by 0.1 eV, has peaks of 8.0 at 3.0 eV and 8.6 at 4.5 eV.", "The mean index rises by 0.3209 from 656 to 486 nm, for an Abbe number of 7.1, which doesn't count, since the crystal absorbs at or near those wavelengths.", "Sunlight (AM1.5G) offers 25.6 mA/cm² above the band gap of 1.60 eV, of which a film 500 nm thick on a mirror, with no reflection at its front, absorbs 11.8 by direct transitions. With only the radiative loss of a perfect absorber with that gap, a film's efficiency would be 13.9%. With so indirect a gap a real film also absorbs with a phonon's help, as silicon does, and could be far more efficient.", "The remaining notes are on the crystal's structure and ground state.", "The crystal lies 7 meV per atom above another structure of this formula, one built by analogy with a form of NaCrSe₂, in space group R-3m.", "The magnetic order is undecided, since the lowest states are too close to rank with confidence.", "The gap depends on the order: in r²SCAN and on the same k-points, another state, with opposed spins and no net moment, has a gap that is 0.15 eV wider.", "Without a U, the gap in r²SCAN of a compound with moments on an open d shell can be several times too narrow."]}, "run_times": {"this_property": ["HSE06 single point with band energies (4 atoms, 100 k-points, bands at 4 k-points, spin-polarised): 24 s on 16 vCPUs (Intel Xeon).", "PBEsol+U single point (4 atoms, 32 k-points, spin-polarised): 6 s on 4 vCPUs (Intel Xeon).", "HSE06 single point (4 atoms, 100 k-points, spin-polarised): 14 s on 16 vCPUs (Intel Xeon).", "r²SCAN single point with independent-particle optics (4 atoms, 400 k-points, 53 bands, k·p interpolation between the k-points, spin-polarised): 60 s on 4 vCPUs (Intel Xeon).", "r²SCAN single point with independent-particle optics (4 atoms, 400 k-points, 1 k-point for the optics, 13 empty bands, spin-polarised): 53 s on 4 vCPUs (Intel Xeon).", "Together these used 18 vCPU-minutes."]}}